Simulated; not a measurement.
{"material": "amorphous Ho₀.₇Ga₀.₃O₁.₅ on 4H-SiC", "family": "amorphous insulators on GaN and silicon carbide", "design": {"channel": "4H-SiC", "host": "Ho", "guest": "Ga", "share": 0.3, "nitrogen": 0}, "what": "one periodic stack of amorphous Ho₀.₇Ga₀.₃O₁.₅ and 4H-SiC(0001), with two interfaces", "formula": "Ga12Ho28C120H24O72Si120", "method": "Quenched from the melt with the learned potential PET-MAD, and partly relaxed in r²SCAN (our DFT code) with the channel's inner planes held. The barriers use this stack's line-up, HSE06 edges for the channel, and dielectric-dependent PBE0 edges for the vibrating glass. The channel is two mirrored halves, whose backs are capped with hydrogen and face each other across a gap.", "check_against_measurements": {"summary": "Barriers for holes were compared with 18 photoemission values from three groups, mostly of simple oxides on GaN. A change of insulator within one group's values was 0.63 eV off, against 1.03 eV for predicting no change, but among the metal oxides alone it was hardly better than predicting no change. Barriers for electrons failed the same check (1.6 eV off, no better than no change), and oxynitrides, the interface's own dipole and the other properties are unchecked.", "properties": {"barrier for holes": {"bar": "missed, with an error in a change of 0.63 eV, where 0.5 was allowed and predicting no change gives 1.03", "least_change_taken_as_resolved": "0.65 eV"}}, "failed": {"barrier for electrons": "an error in a change of 1.63 eV, against a bar of 0.50 and 1.60 for predicting no change"}}, "known_limit": "Against 12 measured cases on GaN and SiC, ten of this method's conduction edges were within about 0.8 eV, as often high as low. MgO's was about 3 eV too low, and that of an oxide of Al and Ti 1.5 eV too high. So a change in the barrier for electrons between insulators was no better than predicting none. Where our DFT code holds a lanthanide's 4f shell in the core, it uses pslibrary's PAW files with an added f projector. That projector was set by agreement with VASP, so a repeat in VASP isn't wholly independent.", "caveats": ["The learned potential treated Ho as Y. DFT has Ho with its 4f shell in the core, so the edges leave out any 4f levels.", "By our own rule, a cell is partly crystallised if its cations' strongest Bragg peak is over half a perfect crystal's. Glassy ones have 0.15 to 0.4 of it, and some lie between.", "The hybrid's gaps of these glasses can miss those of real films by about 2 eV either way. Silica's is 9.9 eV against a measured 8.9 (Afanas'ev and Stesmans, 2000), and MgO's barriers on GaN are 2.3 eV for holes and 0.1 for electrons, against a measured 1.2 and 2.8 (Supardan and colleagues, 2019)."], "quench_ps": 13.8, "partly_crystallised": false, "strongest_bragg_peak_of_the_cations": 0.415, "barriers_ev": {"electrons": -0.43, "holes": 2.661}, "r2scan_gap_at_one_k_point_ev": 2.139, "largest_force_left_ev_angstrom": 0.089, "structure_from_learned_potential": {"lattice_angstrom": [[9.228, 5.328, 0.0], [-9.228, 5.328, 0.0], [0.0, 0.0, 45.752]], "sites_fractional": [["Si", 0.0071, 0.5076, 0.5989], ["Si", 0.1685, 0.8334, 0.599], ["Si", 0.9964, 0.0007, 0.5995], ["Si", 0.1606, 0.3276, 0.5977], ["Si", 0.3351, 0.6618, 0.6001], ["Si", 0.3284, 0.1628, 0.5985], ["Si", 0.5009, 0.4957, 0.6004], ["Si", 0.6636, 0.8345, 0.6009], ["Si", 0.4979, 0.0063, 0.5991], ["Si", 0.6766, 0.3397, 0.5979], ["Si", 0.8327, 0.6692, 0.6016], ["Si", 0.8326, 0.1695, 0.5991], ["C", 0.1726, 0.6694, 0.5851], ["C", 0.3314, 0.0, 0.5846], ["C", 0.1633, 0.1636, 0.5846], ["C", 0.3331, 0.495, 0.5859], ["C", 0.4985, 0.8352, 0.5868], ["C", 0.5016, 0.3308, 0.586], ["C", 0.6647, 0.6672, 0.5868], ["C", 0.8308, 0.0008, 0.5861], ["C", 0.6681, 0.1687, 0.585], ["C", 0.8393, 0.5074, 0.5853], ["C", 0.9997, 0.8347, 0.5866], ["C", 0.9981, 0.3352, 0.5851], ["Si", 0.1679, 0.6672, 0.544], ["Si", 0.3329, 0.9998, 0.5437], ["Si", 0.1659, 0.1657, 0.5437], ["Si", 0.3336, 0.4993, 0.5443], ["Si", 0.4995, 0.8335, 0.5447], ["Si", 0.5002, 0.333, 0.5443], ["Si", 0.6662, 0.6668, 0.5449], ["Si", 0.8326, 0.9999, 0.5443], ["Si", 0.667, 0.1669, 0.5438], ["Si", 0.8346, 0.5019, 0.5441], ["Si", 0.9996, 0.8334, 0.5446], ["Si", 0.9993, 0.3337, 0.5439], ["C", 0.1667, 0.5, 0.5303], ["C", 0.3333, 0.8333, 0.5303], ["C", 0.1667, 1.0, 0.5303], ["C", 0.3333, 0.3333, 0.5303], ["C", 0.5, 0.6667, 0.5303], ["C", 0.5, 0.1667, 0.5303], ["C", 0.6667, 0.5, 0.5303], ["C", 0.8333, 0.8333, 0.5303], ["C", 0.6667, 1.0, 0.5303], ["C", 0.8333, 0.3333, 0.5303], ["C", 0.0, 0.6667, 0.5303], ["C", 0.0, 0.1667, 0.5303], ["Si", 0.1667, 0.5, 0.4889], ["Si", 0.3333, 0.8333, 0.4889], ["Si", 0.1667, 1.0, 0.4889], ["Si", 0.3333, 0.3333, 0.4889], ["Si", 0.5, 0.6667, 0.4889], ["Si", 0.5, 0.1667, 0.4889], ["Si", 0.6667, 0.5, 0.4889], ["Si", 0.8333, 0.8333, 0.4889], ["Si", 0.6667, 1.0, 0.4889], ["Si", 0.8333, 0.3333, 0.4889], ["Si", 0.0, 0.6667, 0.4889], ["Si", 0.0, 0.1667, 0.4889], ["C", 0.1667, 0.6667, 0.4751], ["C", 0.3333, 0.0, 0.4751], ["C", 0.1667, 0.1667, 0.4751], ["C", 0.3333, 0.5, 0.4751], ["C", 0.5, 0.8333, 0.4751], ["C", 0.5, 0.3333, 0.4751], ["C", 0.6667, 0.6667, 0.4751], ["C", 0.8333, 0.0, 0.4751], ["C", 0.6667, 0.1667, 0.4751], ["C", 0.8333, 0.5, 0.4751], ["C", 0.0, 0.8333, 0.4751], ["C", 0.0, 0.3333, 0.4751], ["Si", 0.1667, 0.6667, 0.4339], ["Si", 0.3333, 0.0, 0.4339], ["Si", 0.1667, 0.1667, 0.4339], ["Si", 0.3333, 0.5, 0.4339], ["Si", 0.5, 0.8333, 0.4339], ["Si", 0.5, 0.3333, 0.4339], ["Si", 0.6667, 0.6667, 0.4339], ["Si", 0.8333, 0.0, 0.4339], ["Si", 0.6667, 0.1667, 0.4339], ["Si", 0.8333, 0.5, 0.4339], ["Si", 0.0, 0.8333, 0.4339], ["Si", 0.0, 0.3333, 0.4339], ["C", 1.0, 0.5, 0.4202], ["C", 0.1667, 0.8333, 0.4202], ["C", 0.0, 0.0, 0.4202], ["C", 0.1667, 0.3333, 0.4202], ["C", 0.3333, 0.6667, 0.4202], ["C", 0.3333, 0.1667, 0.4202], ["C", 0.5, 0.5, 0.4202], ["C", 0.6667, 0.8333, 0.4202], ["C", 0.5, 1.0, 0.4202], ["C", 0.6667, 0.3333, 0.4202], ["C", 0.8333, 0.6667, 0.4202], ["C", 0.8333, 0.1667, 0.4202], ["Si", 1.0, 0.5, 0.3788], ["Si", 0.1667, 0.8333, 0.3788], ["Si", 0.0, 0.0, 0.3788], ["Si", 0.1667, 0.3333, 0.3788], ["Si", 0.3333, 0.6667, 0.3788], ["Si", 0.3333, 0.1667, 0.3788], ["Si", 0.5, 0.5, 0.3788], ["Si", 0.6667, 0.8333, 0.3788], ["Si", 0.5, 1.0, 0.3788], ["Si", 0.6667, 0.3333, 0.3788], ["Si", 0.8333, 0.6667, 0.3788], ["Si", 0.8333, 0.1667, 0.3788], ["C", 0.1667, 0.6667, 0.3651], ["C", 0.3333, 0.0, 0.3651], ["C", 0.1667, 0.1667, 0.3651], ["C", 0.3333, 0.5, 0.3651], ["C", 0.5, 0.8333, 0.3651], ["C", 0.5, 0.3333, 0.3651], ["C", 0.6667, 0.6667, 0.3651], ["C", 0.8333, 0.0, 0.3651], ["C", 0.6667, 0.1667, 0.3651], ["C", 0.8333, 0.5, 0.3651], ["C", 0.0, 0.8333, 0.3651], ["C", 0.0, 0.3333, 0.3651], ["H", 0.1667, 0.6667, 0.3417], ["H", 0.3333, 0.0, 0.3417], ["H", 0.1667, 0.1667, 0.3417], ["H", 0.3333, 0.5, 0.3417], ["H", 0.5, 0.8333, 0.3417], ["H", 0.5, 0.3333, 0.3417], ["H", 0.6667, 0.6667, 0.3417], ["H", 0.8333, 0.0, 0.3417], ["H", 0.6667, 0.1667, 0.3417], ["H", 0.8333, 0.5, 0.3417], ["H", 0.0, 0.8333, 0.3417], ["H", 0.0, 0.3333, 0.3417], ["Si", 0.0007, 0.5045, 0.0003], ["Si", 0.1732, 0.8368, 0.9995], ["Si", 0.0007, 0.0006, 0.9977], ["Si", 0.1668, 0.3358, 0.9972], ["Si", 0.3371, 0.668, 0.999], ["Si", 0.333, 0.1666, 1.0], ["Si", 0.5008, 0.5003, 1.0], ["Si", 0.6656, 0.8321, 0.9991], ["Si", 0.5038, 0.0057, 0.0019], ["Si", 0.668, 0.3348, 0.0028], ["Si", 0.8381, 0.6692, 0.9987], ["Si", 0.8354, 0.1694, 0.0009], ["C", 0.1711, 0.6692, 0.0133], ["C", 0.3357, 0.0027, 0.0143], ["C", 0.1655, 0.1686, 0.0124], ["C", 0.3337, 0.5001, 0.0127], ["C", 0.5018, 0.835, 0.0134], ["C", 0.4996, 0.3345, 0.014], ["C", 0.6687, 0.6676, 0.0126], ["C", 0.833, 0.9993, 0.0126], ["C", 0.6705, 0.1694, 0.0152], ["C", 0.8343, 0.5035, 0.0144], ["C", 0.0037, 0.8357, 0.0125], ["C", 0.0026, 0.3359, 0.0129], ["Si", 0.1678, 0.6673, 0.0547], ["Si", 0.3332, 0.0002, 0.0553], ["Si", 0.166, 0.1671, 0.0542], ["Si", 0.3328, 0.4995, 0.0545], ["Si", 0.5002, 0.8332, 0.0549], ["Si", 0.4995, 0.3337, 0.0553], ["Si", 0.6672, 0.6669, 0.0546], ["Si", 0.8332, 0.9995, 0.0546], ["Si", 0.6675, 0.167, 0.0559], ["Si", 0.8338, 0.5012, 0.0553], ["Si", 0.0007, 0.8339, 0.0543], ["Si", 0.001, 0.3338, 0.0547], ["C", 0.1667, 0.5, 0.0687], ["C", 0.3333, 0.8333, 0.0687], ["C", 0.1667, 1.0, 0.0687], ["C", 0.3333, 0.3333, 0.0687], ["C", 0.5, 0.6667, 0.0687], ["C", 0.5, 0.1667, 0.0687], ["C", 0.6667, 0.5, 0.0687], ["C", 0.8333, 0.8333, 0.0687], ["C", 0.6667, 1.0, 0.0687], ["C", 0.8333, 0.3333, 0.0687], ["C", 0.0, 0.6667, 0.0687], ["C", 0.0, 0.1667, 0.0687], ["Si", 0.1667, 0.5, 0.1101], ["Si", 0.3333, 0.8333, 0.1101], ["Si", 0.1667, 1.0, 0.1101], ["Si", 0.3333, 0.3333, 0.1101], ["Si", 0.5, 0.6667, 0.1101], ["Si", 0.5, 0.1667, 0.1101], ["Si", 0.6667, 0.5, 0.1101], ["Si", 0.8333, 0.8333, 0.1101], ["Si", 0.6667, 1.0, 0.1101], ["Si", 0.8333, 0.3333, 0.1101], ["Si", 0.0, 0.6667, 0.1101], ["Si", 0.0, 0.1667, 0.1101], ["C", 0.1667, 0.6667, 0.1239], ["C", 0.3333, 0.0, 0.1239], ["C", 0.1667, 0.1667, 0.1239], ["C", 0.3333, 0.5, 0.1239], ["C", 0.5, 0.8333, 0.1239], ["C", 0.5, 0.3333, 0.1239], ["C", 0.6667, 0.6667, 0.1239], ["C", 0.8333, 0.0, 0.1239], ["C", 0.6667, 0.1667, 0.1239], ["C", 0.8333, 0.5, 0.1239], ["C", 0.0, 0.8333, 0.1239], ["C", 0.0, 0.3333, 0.1239], ["Si", 0.1667, 0.6667, 0.1651], ["Si", 0.3333, 0.0, 0.1651], ["Si", 0.1667, 0.1667, 0.1651], ["Si", 0.3333, 0.5, 0.1651], ["Si", 0.5, 0.8333, 0.1651], ["Si", 0.5, 0.3333, 0.1651], ["Si", 0.6667, 0.6667, 0.1651], ["Si", 0.8333, 0.0, 0.1651], ["Si", 0.6667, 0.1667, 0.1651], ["Si", 0.8333, 0.5, 0.1651], ["Si", 0.0, 0.8333, 0.1651], ["Si", 0.0, 0.3333, 0.1651], ["C", 1.0, 0.5, 0.1787], ["C", 0.1667, 0.8333, 0.1787], ["C", 0.0, 0.0, 0.1787], ["C", 0.1667, 0.3333, 0.1787], ["C", 0.3333, 0.6667, 0.1787], ["C", 0.3333, 0.1667, 0.1787], ["C", 0.5, 0.5, 0.1787], ["C", 0.6667, 0.8333, 0.1787], ["C", 0.5, 1.0, 0.1787], ["C", 0.6667, 0.3333, 0.1787], ["C", 0.8333, 0.6667, 0.1787], ["C", 0.8333, 0.1667, 0.1787], ["Si", 1.0, 0.5, 0.2201], ["Si", 0.1667, 0.8333, 0.2201], ["Si", 0.0, 0.0, 0.2201], ["Si", 0.1667, 0.3333, 0.2201], ["Si", 0.3333, 0.6667, 0.2201], ["Si", 0.3333, 0.1667, 0.2201], ["Si", 0.5, 0.5, 0.2201], ["Si", 0.6667, 0.8333, 0.2201], ["Si", 0.5, 1.0, 0.2201], ["Si", 0.6667, 0.3333, 0.2201], ["Si", 0.8333, 0.6667, 0.2201], ["Si", 0.8333, 0.1667, 0.2201], ["C", 0.1667, 0.6667, 0.2339], ["C", 0.3333, 0.0, 0.2339], ["C", 0.1667, 0.1667, 0.2339], ["C", 0.3333, 0.5, 0.2339], ["C", 0.5, 0.8333, 0.2339], ["C", 0.5, 0.3333, 0.2339], ["C", 0.6667, 0.6667, 0.2339], ["C", 0.8333, 0.0, 0.2339], ["C", 0.6667, 0.1667, 0.2339], ["C", 0.8333, 0.5, 0.2339], ["C", 0.0, 0.8333, 0.2339], ["C", 0.0, 0.3333, 0.2339], ["H", 0.1667, 0.6667, 0.2573], ["H", 0.3333, 0.0, 0.2573], ["H", 0.1667, 0.1667, 0.2573], ["H", 0.3333, 0.5, 0.2573], ["H", 0.5, 0.8333, 0.2573], ["H", 0.5, 0.3333, 0.2573], ["H", 0.6667, 0.6667, 0.2573], ["H", 0.8333, 0.0, 0.2573], ["H", 0.6667, 0.1667, 0.2573], ["H", 0.8333, 0.5, 0.2573], ["H", 0.0, 0.8333, 0.2573], ["H", 0.0, 0.3333, 0.2573], ["O", 0.0945, 0.7992, 0.7501], ["Ho", 0.3709, 0.8616, 0.9331], ["O", 0.7422, 0.5368, 0.842], ["O", 0.2326, 0.3011, 0.7481], ["O", 0.0159, 0.973, 0.8495], ["Ho", 0.0548, 0.4486, 0.9276], ["O", 0.2269, 0.1748, 0.8947], ["O", 0.3313, 0.1684, 0.9646], ["O", 0.6614, 0.8445, 0.637], ["Ho", 0.1019, 0.4207, 0.7279], ["O", 0.1226, 0.7106, 0.8415], ["O", 0.6602, 0.2229, 0.6884], ["Ho", 0.6266, 0.9999, 0.6659], ["O", 0.336, 0.64, 0.6357], ["Ga", 0.0232, 0.3132, 0.8586], ["O", 0.6778, 0.8041, 0.8435], ["O", 0.1648, 0.4534, 0.8807], ["Ga", 0.9921, 0.6984, 0.7154], ["Ga", 0.6747, 0.1834, 0.9456], ["O", 0.0283, 0.3124, 0.6843], ["O", 0.3009, 0.5536, 0.699], ["O", 0.3375, 0.7145, 0.7492], ["Ho", 0.747, 0.7574, 0.6722], ["O", 0.3769, 0.1404, 0.7366], ["Ga", 0.4493, 0.7103, 0.7181], ["O", 0.5224, 0.2669, 0.9116], ["O", 0.8142, 0.547, 0.7359], ["Ho", 0.335, 0.312, 0.9348], ["O", 0.0272, 0.5585, 0.6985], ["Ho", 0.3505, 0.9185, 0.7309], ["O", 0.5864, 0.5858, 0.911], ["O", 0.6354, 0.0479, 0.9151], ["Ho", 0.8662, 0.683, 0.7752], ["O", 0.9399, 0.5482, 0.7982], ["Ho", 0.8905, 0.3128, 0.7929], ["O", 0.4999, 0.5007, 0.9632], ["O", 0.1703, 0.3451, 0.9603], ["Ho", 0.2016, 0.9614, 0.8314], ["O", 0.9392, 0.8144, 0.6951], ["O", 0.0321, 0.8819, 0.7993], ["O", 0.1756, 0.8342, 0.6348], ["Ho", 0.879, 0.3825, 0.6664], ["O", 0.8336, 0.1749, 0.6361], ["Ga", 0.0343, 0.0631, 0.8834], ["O", 0.4471, 0.7382, 0.9074], ["Ho", 0.2468, 0.3636, 0.7959], ["O", 0.4854, 0.3958, 0.6954], ["Ho", 0.5379, 0.331, 0.8195], ["Ho", 0.8626, 0.9656, 0.8124], ["Ga", 0.51, 0.6655, 0.9381], ["O", 0.4434, 0.8513, 0.693], ["O", 0.9876, 0.9955, 0.9621], ["O", 0.1907, 0.8443, 0.9639], ["Ho", 0.1556, 0.0427, 0.7646], ["O", 0.2066, 0.1868, 0.6865], ["O", 0.7239, 0.0711, 0.8033], ["Ga", 0.3322, 0.2694, 0.7184], ["O", 0.6642, 0.3256, 0.9672], ["O", 0.8816, 0.3659, 0.8492], ["Ho", 0.2181, 0.6991, 0.6669], ["O", 0.9875, 0.0066, 0.6363], ["O", 0.9962, 0.5129, 0.9655], ["O", 0.4987, 0.4761, 0.6364], ["O", 0.8434, 0.6674, 0.9627], ["O", 0.5164, 0.0227, 0.9662], ["Ho", 0.6964, 0.2132, 0.8811], ["Ho", 0.2145, 0.688, 0.7906], ["O", 0.6392, 0.266, 0.7856], ["Ho", 0.135, 0.9718, 0.6663], ["O", 0.9351, 0.1671, 0.8879], ["O", 0.1382, 0.3034, 0.6331], ["O", 0.2015, 0.8574, 0.695], ["O", 0.8287, 0.1694, 0.9643], ["O", 0.4853, 0.1691, 0.8542], ["Ga", 0.9783, 0.1553, 0.6597], ["O", 0.2854, 0.1749, 0.8049], ["Ga", 0.5518, 0.687, 0.8143], ["O", 0.0365, 0.2471, 0.8224], ["Ga", 0.5595, 0.0546, 0.7862], ["O", 0.4719, 0.4859, 0.8106], ["O", 0.4997, 0.0327, 0.6345], ["Ho", 0.2804, 0.6825, 0.8723], ["O", 0.6408, 0.7756, 0.7161], ["Ho", 0.748, 0.7017, 0.8757], ["O", 0.7077, 0.7565, 0.7875], ["O", 0.9102, 0.8991, 0.9053], ["Ga", 0.9263, 0.5604, 0.839], ["Ho", 0.7079, 0.4842, 0.9315], ["O", 0.7015, 0.3538, 0.6335], ["O", 0.828, 0.6759, 0.6369], ["Ho", 0.3087, 0.4234, 0.6639], ["Ho", 0.7825, 0.0104, 0.7347], ["O", 0.2879, 0.9351, 0.8931], ["O", 0.6572, 0.8227, 0.9619], ["O", 0.367, 0.6688, 0.821], ["O", 0.8309, 0.0179, 0.686], ["Ho", 0.0276, 0.7894, 0.9287], ["O", 0.3557, 0.6737, 0.9629], ["O", 0.3155, 0.1528, 0.6343], ["O", 0.1204, 0.4567, 0.7772], ["O", 0.8126, 0.3409, 0.9178], ["Ho", 0.5138, 0.2716, 0.6596], ["Ho", 0.6723, 0.2977, 0.7347], ["O", 0.9493, 0.0393, 0.7649], ["O", 0.8703, 0.624, 0.9007], ["O", 0.0268, 0.5235, 0.6344], ["O", 0.36, 0.9434, 0.793], ["Ho", 0.8188, 0.9991, 0.9338], ["Ga", 0.3765, 0.1297, 0.8888], ["O", 0.1558, 0.6711, 0.9135], ["O", 0.8659, 0.2731, 0.744], ["O", 0.5868, 0.0372, 0.7459]]}, "structure_after_r2scan": {"lattice_angstrom": [[9.228, 5.328, 0.0], [-9.228, 5.328, 0.0], [0.0, 0.0, 45.752]], "sites_fractional": [["Si", 0.0051, 0.5048, 0.599], ["Si", 0.168, 0.8306, 0.5988], ["Si", 0.995, 0.9982, 0.5997], ["Si", 0.1591, 0.3259, 0.5983], ["Si", 0.3342, 0.6597, 0.6001], ["Si", 0.3261, 0.1601, 0.5988], ["Si", 0.5007, 0.4943, 0.6003], ["Si", 0.6623, 0.8334, 0.6007], ["Si", 0.4973, 0.0052, 0.5992], ["Si", 0.6755, 0.3377, 0.598], ["Si", 0.832, 0.6684, 0.6017], ["Si", 0.8322, 0.1672, 0.5998], ["C", 0.171, 0.6664, 0.5852], ["C", 0.3306, 0.9984, 0.5847], ["C", 0.162, 0.1623, 0.585], ["C", 0.3322, 0.4932, 0.5861], ["C", 0.4972, 0.8339, 0.5868], ["C", 0.5002, 0.3286, 0.5862], ["C", 0.6641, 0.6662, 0.5869], ["C", 0.8302, 0.9991, 0.5862], ["C", 0.6679, 0.1672, 0.5852], ["C", 0.8379, 0.5059, 0.5855], ["C", 0.9996, 0.8331, 0.5867], ["C", 0.9971, 0.3333, 0.5854], ["Si", 0.1677, 0.6667, 0.5441], ["Si", 0.3328, 0.9996, 0.5438], ["Si", 0.1656, 0.1654, 0.5439], ["Si", 0.3333, 0.4988, 0.5444], ["Si", 0.4992, 0.8333, 0.5447], ["Si", 0.4999, 0.3323, 0.5443], ["Si", 0.6661, 0.6666, 0.5449], ["Si", 0.8326, 0.9998, 0.5445], ["Si", 0.6672, 0.1666, 0.544], ["Si", 0.8345, 0.5017, 0.5443], ["Si", 0.9996, 0.8332, 0.5447], ["Si", 0.999, 0.3332, 0.5441], ["C", 0.1667, 0.5, 0.5303], ["C", 0.3333, 0.8333, 0.5303], ["C", 0.1667, 1.0, 0.5303], ["C", 0.3333, 0.3333, 0.5303], ["C", 0.5, 0.6667, 0.5303], ["C", 0.5, 0.1667, 0.5303], ["C", 0.6667, 0.5, 0.5303], ["C", 0.8333, 0.8333, 0.5303], ["C", 0.6667, 1.0, 0.5303], ["C", 0.8333, 0.3333, 0.5303], ["C", 0.0, 0.6667, 0.5303], ["C", 0.0, 0.1667, 0.5303], ["Si", 0.1667, 0.5, 0.4889], ["Si", 0.3333, 0.8333, 0.4889], ["Si", 0.1667, 1.0, 0.4889], ["Si", 0.3333, 0.3333, 0.4889], ["Si", 0.5, 0.6667, 0.4889], ["Si", 0.5, 0.1667, 0.4889], ["Si", 0.6667, 0.5, 0.4889], ["Si", 0.8333, 0.8333, 0.4889], ["Si", 0.6667, 1.0, 0.4889], ["Si", 0.8333, 0.3333, 0.4889], ["Si", 0.0, 0.6667, 0.4889], ["Si", 0.0, 0.1667, 0.4889], ["C", 0.1667, 0.6667, 0.4751], ["C", 0.3333, 0.0, 0.4751], ["C", 0.1667, 0.1667, 0.4751], ["C", 0.3333, 0.5, 0.4751], ["C", 0.5, 0.8333, 0.4751], ["C", 0.5, 0.3333, 0.4751], ["C", 0.6667, 0.6667, 0.4751], ["C", 0.8333, 0.0, 0.4751], ["C", 0.6667, 0.1667, 0.4751], ["C", 0.8333, 0.5, 0.4751], ["C", 0.0, 0.8333, 0.4751], ["C", 0.0, 0.3333, 0.4751], ["Si", 0.1667, 0.6667, 0.4339], ["Si", 0.3333, 0.0, 0.4339], ["Si", 0.1667, 0.1667, 0.4339], ["Si", 0.3333, 0.5, 0.4339], ["Si", 0.5, 0.8333, 0.4339], ["Si", 0.5, 0.3333, 0.4339], ["Si", 0.6667, 0.6667, 0.4339], ["Si", 0.8333, 0.0, 0.4339], ["Si", 0.6667, 0.1667, 0.4339], ["Si", 0.8333, 0.5, 0.4339], ["Si", 0.0, 0.8333, 0.4339], ["Si", 0.0, 0.3333, 0.4339], ["C", 1.0, 0.5, 0.4202], ["C", 0.1667, 0.8333, 0.4202], ["C", 0.0, 0.0, 0.4202], ["C", 0.1667, 0.3333, 0.4202], ["C", 0.3333, 0.6667, 0.4202], ["C", 0.3333, 0.1667, 0.4202], ["C", 0.5, 0.5, 0.4202], ["C", 0.6667, 0.8333, 0.4202], ["C", 0.5, 1.0, 0.4202], ["C", 0.6667, 0.3333, 0.4202], ["C", 0.8333, 0.6667, 0.4202], ["C", 0.8333, 0.1667, 0.4202], ["Si", 1.0, 0.5, 0.3788], ["Si", 0.1667, 0.8333, 0.3788], ["Si", 0.0, 0.0, 0.3788], ["Si", 0.1667, 0.3333, 0.3788], ["Si", 0.3333, 0.6667, 0.3788], ["Si", 0.3333, 0.1667, 0.3788], ["Si", 0.5, 0.5, 0.3788], ["Si", 0.6667, 0.8333, 0.3788], ["Si", 0.5, 1.0, 0.3788], ["Si", 0.6667, 0.3333, 0.3788], ["Si", 0.8333, 0.6667, 0.3788], ["Si", 0.8333, 0.1667, 0.3788], ["C", 0.1667, 0.6667, 0.3651], ["C", 0.3333, 0.0, 0.3651], ["C", 0.1667, 0.1667, 0.3651], ["C", 0.3333, 0.5, 0.3651], ["C", 0.5, 0.8333, 0.3651], ["C", 0.5, 0.3333, 0.3651], ["C", 0.6667, 0.6667, 0.3651], ["C", 0.8333, 0.0, 0.3651], ["C", 0.6667, 0.1667, 0.3651], ["C", 0.8333, 0.5, 0.3651], ["C", 0.0, 0.8333, 0.3651], ["C", 0.0, 0.3333, 0.3651], ["H", 0.1667, 0.6667, 0.3417], ["H", 0.3333, 0.0, 0.3417], ["H", 0.1667, 0.1667, 0.3417], ["H", 0.3333, 0.5, 0.3417], ["H", 0.5, 0.8333, 0.3417], ["H", 0.5, 0.3333, 0.3417], ["H", 0.6667, 0.6667, 0.3417], ["H", 0.8333, 0.0, 0.3417], ["H", 0.6667, 0.1667, 0.3417], ["H", 0.8333, 0.5, 0.3417], ["H", 0.0, 0.8333, 0.3417], ["H", 0.0, 0.3333, 0.3417], ["Si", 0.9988, 0.5024, 0.9999], ["Si", 0.1709, 0.8345, 0.999], ["Si", 0.9991, 0.0, 0.9975], ["Si", 0.1652, 0.3348, 0.9974], ["Si", 0.3355, 0.6666, 0.9991], ["Si", 0.332, 0.1654, 0.9998], ["Si", 0.4993, 0.4987, 1.0], ["Si", 0.664, 0.8309, 0.9989], ["Si", 0.5013, 0.0028, 0.0016], ["Si", 0.6659, 0.3322, 0.0024], ["Si", 0.8366, 0.6675, 0.9982], ["Si", 0.8337, 0.1673, 0.0006], ["C", 0.169, 0.6672, 0.0131], ["C", 0.3338, 0.0009, 0.014], ["C", 0.1646, 0.1676, 0.0122], ["C", 0.3326, 0.499, 0.0127], ["C", 0.5004, 0.8335, 0.0134], ["C", 0.4986, 0.3332, 0.0139], ["C", 0.6676, 0.6665, 0.0123], ["C", 0.8316, 0.9982, 0.0125], ["C", 0.6686, 0.1672, 0.0149], ["C", 0.8326, 0.5014, 0.014], ["C", 0.0021, 0.8346, 0.0121], ["C", 0.0006, 0.3343, 0.0128], ["Si", 0.1674, 0.6669, 0.0546], ["Si", 0.3328, 0.9999, 0.055], ["Si", 0.1659, 0.1668, 0.0541], ["Si", 0.3326, 0.4993, 0.0545], ["Si", 0.5, 0.8331, 0.0549], ["Si", 0.4993, 0.3335, 0.0552], ["Si", 0.6671, 0.6667, 0.0544], ["Si", 0.8328, 0.9992, 0.0545], ["Si", 0.6673, 0.1666, 0.0557], ["Si", 0.8334, 0.5008, 0.055], ["Si", 0.0005, 0.8336, 0.0541], ["Si", 0.0006, 0.3334, 0.0546], ["C", 0.1667, 0.5, 0.0687], ["C", 0.3333, 0.8333, 0.0687], ["C", 0.1667, 1.0, 0.0687], ["C", 0.3333, 0.3333, 0.0687], ["C", 0.5, 0.6667, 0.0687], ["C", 0.5, 0.1667, 0.0687], ["C", 0.6667, 0.5, 0.0687], ["C", 0.8333, 0.8333, 0.0687], ["C", 0.6667, 1.0, 0.0687], ["C", 0.8333, 0.3333, 0.0687], ["C", 0.0, 0.6667, 0.0687], ["C", 0.0, 0.1667, 0.0687], ["Si", 0.1667, 0.5, 0.1101], ["Si", 0.3333, 0.8333, 0.1101], ["Si", 0.1667, 1.0, 0.1101], ["Si", 0.3333, 0.3333, 0.1101], ["Si", 0.5, 0.6667, 0.1101], ["Si", 0.5, 0.1667, 0.1101], ["Si", 0.6667, 0.5, 0.1101], ["Si", 0.8333, 0.8333, 0.1101], ["Si", 0.6667, 1.0, 0.1101], ["Si", 0.8333, 0.3333, 0.1101], ["Si", 0.0, 0.6667, 0.1101], ["Si", 0.0, 0.1667, 0.1101], ["C", 0.1667, 0.6667, 0.1239], ["C", 0.3333, 0.0, 0.1239], ["C", 0.1667, 0.1667, 0.1239], ["C", 0.3333, 0.5, 0.1239], ["C", 0.5, 0.8333, 0.1239], ["C", 0.5, 0.3333, 0.1239], ["C", 0.6667, 0.6667, 0.1239], ["C", 0.8333, 0.0, 0.1239], ["C", 0.6667, 0.1667, 0.1239], ["C", 0.8333, 0.5, 0.1239], ["C", 0.0, 0.8333, 0.1239], ["C", 0.0, 0.3333, 0.1239], ["Si", 0.1667, 0.6667, 0.1651], ["Si", 0.3333, 0.0, 0.1651], ["Si", 0.1667, 0.1667, 0.1651], ["Si", 0.3333, 0.5, 0.1651], ["Si", 0.5, 0.8333, 0.1651], ["Si", 0.5, 0.3333, 0.1651], ["Si", 0.6667, 0.6667, 0.1651], ["Si", 0.8333, 0.0, 0.1651], ["Si", 0.6667, 0.1667, 0.1651], ["Si", 0.8333, 0.5, 0.1651], ["Si", 0.0, 0.8333, 0.1651], ["Si", 0.0, 0.3333, 0.1651], ["C", 1.0, 0.5, 0.1787], ["C", 0.1667, 0.8333, 0.1787], ["C", 0.0, 0.0, 0.1787], ["C", 0.1667, 0.3333, 0.1787], ["C", 0.3333, 0.6667, 0.1787], ["C", 0.3333, 0.1667, 0.1787], ["C", 0.5, 0.5, 0.1787], ["C", 0.6667, 0.8333, 0.1787], ["C", 0.5, 1.0, 0.1787], ["C", 0.6667, 0.3333, 0.1787], ["C", 0.8333, 0.6667, 0.1787], ["C", 0.8333, 0.1667, 0.1787], ["Si", 1.0, 0.5, 0.2201], ["Si", 0.1667, 0.8333, 0.2201], ["Si", 0.0, 0.0, 0.2201], ["Si", 0.1667, 0.3333, 0.2201], ["Si", 0.3333, 0.6667, 0.2201], ["Si", 0.3333, 0.1667, 0.2201], ["Si", 0.5, 0.5, 0.2201], ["Si", 0.6667, 0.8333, 0.2201], ["Si", 0.5, 1.0, 0.2201], ["Si", 0.6667, 0.3333, 0.2201], ["Si", 0.8333, 0.6667, 0.2201], ["Si", 0.8333, 0.1667, 0.2201], ["C", 0.1667, 0.6667, 0.2339], ["C", 0.3333, 0.0, 0.2339], ["C", 0.1667, 0.1667, 0.2339], ["C", 0.3333, 0.5, 0.2339], ["C", 0.5, 0.8333, 0.2339], ["C", 0.5, 0.3333, 0.2339], ["C", 0.6667, 0.6667, 0.2339], ["C", 0.8333, 0.0, 0.2339], ["C", 0.6667, 0.1667, 0.2339], ["C", 0.8333, 0.5, 0.2339], ["C", 0.0, 0.8333, 0.2339], ["C", 0.0, 0.3333, 0.2339], ["H", 0.1667, 0.6667, 0.2573], ["H", 0.3333, 0.0, 0.2573], ["H", 0.1667, 0.1667, 0.2573], ["H", 0.3333, 0.5, 0.2573], ["H", 0.5, 0.8333, 0.2573], ["H", 0.5, 0.3333, 0.2573], ["H", 0.6667, 0.6667, 0.2573], ["H", 0.8333, 0.0, 0.2573], ["H", 0.6667, 0.1667, 0.2573], ["H", 0.8333, 0.5, 0.2573], ["H", 0.0, 0.8333, 0.2573], ["H", 0.0, 0.3333, 0.2573], ["O", 0.0819, 0.7811, 0.7501], ["Ho", 0.3657, 0.8543, 0.9331], ["O", 0.7227, 0.5087, 0.8437], ["O", 0.2117, 0.2848, 0.747], ["O", 0.0147, 0.9681, 0.8488], ["Ho", 0.0426, 0.4343, 0.9277], ["O", 0.2165, 0.1721, 0.8963], ["O", 0.3311, 0.1689, 0.9643], ["O", 0.6569, 0.8435, 0.6368], ["Ho", 0.0956, 0.4153, 0.7278], ["O", 0.1101, 0.6933, 0.842], ["O", 0.6552, 0.2137, 0.6886], ["Ho", 0.6231, 0.9949, 0.6658], ["O", 0.3346, 0.6362, 0.6358], ["Ga", 0.0038, 0.2915, 0.8593], ["O", 0.6713, 0.7842, 0.8428], ["O", 0.1474, 0.4375, 0.8803], ["Ga", 0.9832, 0.6854, 0.7149], ["Ga", 0.6702, 0.1754, 0.9458], ["O", 0.014, 0.3029, 0.6861], ["O", 0.2924, 0.5426, 0.698], ["O", 0.3209, 0.695, 0.7484], ["Ho", 0.7481, 0.7637, 0.6714], ["O", 0.3366, 0.1079, 0.7344], ["Ga", 0.4401, 0.6996, 0.7172], ["O", 0.5191, 0.2675, 0.9091], ["O", 0.8056, 0.5282, 0.736], ["Ho", 0.3267, 0.31, 0.9357], ["O", 0.019, 0.5471, 0.6982], ["Ho", 0.3361, 0.9008, 0.7308], ["O", 0.5846, 0.5824, 0.9114], ["O", 0.6235, 0.0454, 0.9138], ["Ho", 0.8576, 0.6642, 0.7752], ["O", 0.9236, 0.5279, 0.799], ["Ho", 0.8803, 0.2962, 0.7934], ["O", 0.4962, 0.4962, 0.963], ["O", 0.1672, 0.3434, 0.9604], ["Ho", 0.1924, 0.9475, 0.8305], ["O", 0.9335, 0.805, 0.6953], ["O", 0.02, 0.8614, 0.7994], ["O", 0.1754, 0.827, 0.6346], ["Ho", 0.874, 0.3712, 0.6657], ["O", 0.8327, 0.1704, 0.6369], ["Ga", 0.0279, 0.0489, 0.8838], ["O", 0.4372, 0.727, 0.9071], ["Ho", 0.2288, 0.3399, 0.7949], ["O", 0.4523, 0.363, 0.6936], ["Ho", 0.5203, 0.3102, 0.8191], ["Ho", 0.8495, 0.9431, 0.8117], ["Ga", 0.5067, 0.6625, 0.9386], ["O", 0.4372, 0.8435, 0.6928], ["O", 0.9844, 0.9981, 0.9619], ["O", 0.1862, 0.8382, 0.9634], ["Ho", 0.137, 0.0186, 0.7641], ["O", 0.1668, 0.1642, 0.6847], ["O", 0.7162, 0.0514, 0.801], ["Ga", 0.2979, 0.2405, 0.7164], ["O", 0.6585, 0.3191, 0.9667], ["O", 0.8623, 0.3437, 0.8496], ["Ho", 0.209, 0.6858, 0.6663], ["O", 0.9832, 0.9989, 0.6366], ["O", 0.9929, 0.5077, 0.9649], ["O", 0.4998, 0.4736, 0.6364], ["O", 0.8413, 0.6643, 0.9621], ["O", 0.5122, 0.0149, 0.9658], ["Ho", 0.6742, 0.216, 0.8823], ["Ho", 0.2069, 0.6712, 0.7911], ["O", 0.626, 0.2476, 0.7858], ["Ho", 0.1257, 0.9547, 0.6653], ["O", 0.9286, 0.1511, 0.8894], ["O", 0.1375, 0.3026, 0.6338], ["O", 0.1921, 0.8418, 0.6945], ["O", 0.8262, 0.1646, 0.9638], ["O", 0.4489, 0.1431, 0.8536], ["Ga", 0.9869, 0.1498, 0.6624], ["O", 0.2687, 0.1532, 0.803], ["Ga", 0.5404, 0.6645, 0.8145], ["O", 0.0223, 0.2324, 0.8224], ["Ga", 0.5496, 0.0371, 0.7855], ["O", 0.4517, 0.462, 0.8102], ["O", 0.5, 0.0335, 0.6347], ["Ho", 0.2674, 0.6614, 0.8727], ["O", 0.6319, 0.7648, 0.7155], ["Ho", 0.739, 0.6861, 0.8763], ["O", 0.6982, 0.7321, 0.788], ["O", 0.9034, 0.8838, 0.9051], ["Ga", 0.9113, 0.541, 0.8399], ["Ho", 0.7036, 0.481, 0.9324], ["O", 0.6993, 0.3503, 0.6338], ["O", 0.8282, 0.6786, 0.6371], ["Ho", 0.3128, 0.4207, 0.6628], ["Ho", 0.7722, 0.9978, 0.7343], ["O", 0.264, 0.9287, 0.8984], ["O", 0.656, 0.8223, 0.9615], ["O", 0.3584, 0.6549, 0.821], ["O", 0.8234, 0.0066, 0.6864], ["Ho", 0.0288, 0.778, 0.9272], ["O", 0.3547, 0.6723, 0.963], ["O", 0.3108, 0.1476, 0.6348], ["O", 0.1082, 0.4414, 0.7777], ["O", 0.8052, 0.3344, 0.9182], ["Ho", 0.5104, 0.2579, 0.6588], ["Ho", 0.6735, 0.283, 0.7349], ["O", 0.9322, 0.0131, 0.7645], ["O", 0.8637, 0.6095, 0.9002], ["O", 0.0229, 0.5178, 0.6348], ["O", 0.3496, 0.924, 0.7921], ["Ho", 0.8201, 0.995, 0.9337], ["Ga", 0.3586, 0.1209, 0.8901], ["O", 0.15, 0.6577, 0.9132], ["O", 0.8584, 0.2577, 0.7447], ["O", 0.5748, 0.0249, 0.7449]]}, "definitions": "The barrier for holes is the channel's valence edge less the insulator's, and that for electrons is the insulator's conduction edge less the channel's. By our own rule, the glass's valence edge passes over one filled level for every 20 anions, which in oxides usually puts it 0.2 to 0.7 eV under the highest, and with nitrogen can put it further. Its conduction edge passes over up to as many empty levels that are spread over fewer than ten atoms.", "run_times": ["r²SCAN and HSE06 on the channel's crystal in our DFT code (8 atoms): 8 s on 16 vCPUs (Intel Xeon).", "melt, quench and vibrations of the glass with PET-MAD, 6 runs (100 atoms): 2,254 to 2,942 s each on 4 vCPUs (AMD EPYC).", "r²SCAN relaxation of the glass in our DFT code, 6 runs (100 atoms): 134 to 312 s each on 16 vCPUs (AMD EPYC, Intel Xeon).", "levels of the glass in our DFT code, once with HSE06 and twice with dielectric-dependent PBE0, 6 runs (100 atoms): 242 to 301 s each on 16 vCPUs (AMD EPYC).", "melt and quench of the insulator on the channel with PET-MAD, 10 runs (280 atoms): 813 to 2,110 s each on 16 vCPUs (AMD EPYC, Intel Xeon).", "r²SCAN relaxation of the stack in our DFT code, 10 runs (376 atoms): 216 to 503 s each on 16 vCPUs (AMD EPYC, Intel Xeon)."]}